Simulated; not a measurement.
{"formula": "Y6BiAs3P2", "space_group": "C2/m", "property": "relaxed structure and formation energy", "method": {"name": "r²SCAN+rVV10", "program": "dft"}, "notes": ["A learned potential took the relaxation's first steps, and DFT finished it. No distortion of lower symmetry was looked for, except any that an order of spins or orbitals brings, so the crystal may be unstable against one.", "The values with spin–orbit coupling rest on a further run, with no atom moved. All the others leave it out.", "The hull is built from a list of measured and predicted phases of these elements, in the same method. Most of those were relaxed by a learned potential and then loosely by DFT, which in a few left the potential's cell as it was.", "In our tests the cohesive energies of 22 transition metals missed by 0.4 eV per atom on average, and a compound carries its elements' errors in proportion.", "Without spin–orbit coupling, which lowers free atoms of Tl, Pb, Bi and Po, the cohesive energy is too high.", "The states at the Fermi level are averaged over about 0.1 eV.", "A label such as Y1 counts that element's sites, in the structure's order.", "Our list of phases has no other structure of this formula, so none was compared."], "structure": {"cell": {"a": 17.982, "b": 4.119, "c": 8.293, "beta": 103.09}, "sites": [["Y", "4i", 0.1695, 0, 0.5803], ["Y", "4i", 0.1738, 0, 0.0929], ["Y", "4i", 0.4969, 0, 0.7324], ["Bi", "2a", 0, 0, 0], ["As", "2c", 0, 0, 0.5], ["As", "4i", 0.3353, 0, 0.1686], ["P", "4i", 0.3318, 0, 0.6637]], "relaxed_in": "r²SCAN+rVV10", "before_relaxation": {"source": "a calculated one from the Alexandria database", "space_group": "C2/m", "cell": {"a": 18.057, "b": 4.133, "c": 8.336, "beta": 102.97}, "sites": [["Y", "4i", 0.1698, 0, 0.5799], ["Y", "4i", 0.1747, 0, 0.0947], ["Y", "4i", 0.496, 0, 0.7307], ["Bi", "2a", 0, 0, 0], ["As", "2c", 0, 0, 0.5], ["As", "4i", 0.336, 0, 0.1683], ["P", "4i", 0.3317, 0, 0.6636]]}}, "values": {"formation_energy_eV_per_atom": -1.692, "energy_above_hull_meV_per_atom": 41, "cohesive_energy_eV_per_atom": 5.43, "band_gap_eV": 0.0, "states_at_fermi_level_per_eV_per_atom": 0.1, "unenhanced_sommerfeld_coefficient_mJ_per_K2_per_mol_of_atoms": 0.24, "density_g_per_cm3": 5.71, "volume_Å3_per_atom": 24.93, "magnetic_order": "none", "formation_energy_with_spin_orbit_eV_per_atom": -1.693, "band_gap_with_spin_orbit_eV": 0.0, "states_at_fermi_level_with_spin_orbit_per_eV_per_atom": 0.11, "dimensions_of_bonding": 3, "is_polar": false, "nearest_neighbours_Å": {"Y–As": 2.83, "Y–P": 2.84, "Y–Bi": 3.02}, "neighbours": {"Y1": "3 P (1 at 2.84 and 2 at 2.88 Å) and 3 As (2 at 2.94 and 1 at 2.97 Å) [YP₃As₃ octahedron]", "Y2": "3 As (1 at 2.83 and 2 at 2.97 Å), 2 P at 2.90 Å and 1 Bi at 3.04 Å", "Y3": "3 As (2 at 2.83 and 1 at 2.94 Å), 1 P at 2.89 Å and 2 Bi at 3.02 Å [YAs₃P, with angles of 91, 92, 93 and 175°]", "Bi": "6 Y (4 at 3.02 and 2 at 3.04 Å) [octahedron, angles 86 to 94°]", "As1": "6 Y (4 at 2.83 and 2 at 2.97 Å)", "As2": "6 Y (1 at 2.83, 3 at 2.94 and 2 at 2.97 Å)", "P": "6 Y at 2.84 to 2.90 Å"}, "shortest_distances_of_other_pairs_Å": {"Y–Y": 3.88}, "lowest_mixture_of_other_formulas": [{"formula": "YAs", "space_group": "Fm-3m", "share_of_atoms": 0.5, "formation_energy_eV_per_atom": -1.831, "structure_is_from": "the Materials Project"}, {"formula": "YP", "space_group": "Fm-3m", "share_of_atoms": 0.333, "formation_energy_eV_per_atom": -1.885, "structure_is_from": "the Materials Project"}, {"formula": "YBi", "space_group": "Fm-3m", "share_of_atoms": 0.167, "formation_energy_eV_per_atom": -1.141, "structure_is_from": "the Materials Project"}], "energy_above_that_mixture_meV_per_atom": 41}, "notes_on_the_results": {"notes": ["Through its 3 As and 3 P, Y1 shares edges with 12 Y, and corners with 6 Y (Y–P/As–Y 175 to 180°). Through its 3 As and 2 P, Y2 shares edges with 8 Y, and corners with 9 Y (Y–P/As–Y 93 to 178°). Through its 3 As and 1 P, Y3 shares edges with 5 Y, and corners with 10 Y (Y–As/P–Y 93 to 180°). That count leaves out Bi.", "The formation energy is relative to hcp Y (ferromagnetic in r²SCAN+rVV10, unlike the real metal; the moments lower that metal by about 40 meV per Y atom), rhombohedral Bi, grey As and black P (measured enthalpies usually start from red P or else from white P, which lies higher).", "No lower state came from starting with parallel spins.", "It has no gap, as the valence and conduction bands overlap, by at least 0.64 eV.", "With spin–orbit coupling it has no gap, as the valence and conduction bands overlap by at least 0.43 eV. Without it there is none, as they overlap by at least 0.64 eV. The two overlaps come from different k-points, so a change in them needn't all be the coupling's."], "on_the_method": {"known_error": "On compounds with a large volume per atom in our tests, it missed measured formation enthalpies by 0.06 eV per atom and volumes by 1.7% on average. Its competing phases and elements may have used any of our builds. Put on one zero, their energies agreed within 0.13 meV per atom in nine of ten, but about one magnetic run in fifty ended in another state."}}, "run_times": {"relaxation_and_ground_state": ["The learned potential PET-MAD, first guess at the structure, which DFT may not use (12 atoms): 9 s on 4 vCPUs (Intel Xeon).", "r²SCAN+rVV10 single point (12 atoms, 36 k-points, spin-polarised): 16 s on 4 vCPUs (AMD EPYC).", "r²SCAN+rVV10 single point, 4 runs (12 atoms): from 6 s (120 k-points, light settings) to 10 s (288 k-points) on 16 vCPUs (AMD EPYC), summing to 34 s.", "r²SCAN+rVV10 relaxation (12 atoms, 144 k-points, 5 steps): 14 s on 16 vCPUs (AMD EPYC).", "r²SCAN+rVV10 single point with band energies, 2 runs (12 atoms, 160 k-points): 9 s (bands at 27 k-points) and 20 s (bands at 225 k-points) on 16 vCPUs (AMD EPYC).", "r²SCAN+rVV10 single point with density of states (12 atoms, 80 k-points, 640-point k-mesh for the density of states): 15 s on 16 vCPUs (AMD EPYC).", "r²SCAN+rVV10+SOC single point with density of states (12 atoms, 80 k-points, 640-point k-mesh for the density of states): 61 s on 16 vCPUs (AMD EPYC).", "r²SCAN+rVV10+SOC single point with band energies (12 atoms, 80 k-points, bands at 12 k-points): 21 s on 16 vCPUs (AMD EPYC).", "Together these used 48 vCPU-minutes."]}}